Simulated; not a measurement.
{"material": "amorphous Mg₀.₈Si₀.₂O₁.₂ on monolayer MoSe₂", "family": "amorphous insulators on monolayer channels", "design": {"channel": "MoSe2", "host": "Mg", "guest": "Si", "share": 0.2, "nitrogen": 0}, "what": "one periodic stack of amorphous Mg₀.₈Si₀.₂O₁.₂ and monolayer MoSe₂, with two interfaces", "formula": "Mg56Mo12H8O88Se24Si14", "method": "A stack is periodic, with one perfect trigonal prismatic sheet of 12 formula units between the two faces of a film of the insulator. The film was melted and quenched alone by the learned potential PET-MAD, with every mass set to 25 u, and four hydrogens on each face, which extra anions balance (two H₂O in an oxide). Restraints kept it within 21 Å, the anions apart, and each hydrogen on an anion near its face. That potential, with D3's dispersion, laid the sheet on the film and set the stack's height. Then r²SCAN+rVV10 relaxed its atoms for up to about eight steps at Γ, and r²SCAN at one other k-point lined up the sheet and the film's middle by the potentials at their atoms. The insulator's edges are medians over 6 cells of the glass alone, which PET-MAD quenched and r²SCAN relaxed. They are from PBE0 with 1/ε∞ of exact exchange, in one snapshot of PET-MAD's zero-point and 300 K vibrations. The sheet is cut from the 2H crystal, as r²SCAN+rVV10 relaxes that. Its edges are the free sheet's in HSE06, each moved as spin–orbit coupling moves r²SCAN's. The code is our DFT code, but for the crystal, the spin–orbit shifts and the glass's ε∞, which are VASP's.", "check_against_measurements": {"summary": "This method failed its check, against 20 barriers for holes by photoemission on MoS₂ and WS₂ of one or more layers. A change of insulator was 1.31 eV off (root mean square), where 0.5 was allowed and predicting no change gives 1.28. The values were 1.0 eV off, and the worst, one each of TiO₂ and ZnO, 2.5 eV. Three changes of channel on silica were 0.95 eV off, against 0.57. Six conduction edges by internal photoemission were from 0.4 eV too low to 1.4 eV too high. These figures are from before hydrogen was tethered to the anions in the melt. The channel's gap, which the barrier for electrons subtracts, is unchecked, as are the density, the permittivity and the bonds.", "properties": {}}, "caveats": ["The barriers rest on the dipoles of the film's faces, which the potential and the assumed amount of hydrogen set, and the standard errors leave that out. The potential feels no long-range field, and nothing keeps a film unpolarised. So a stack's barriers are for the film's middle, between faces whose own can differ by 2 eV. An insulator that is grown on a sheet may meet it quite differently, and its screening of the sheet's gap isn't included.", "A stack has a gap if r²SCAN gives it over 0.3 eV at its one k-point. The others are averaged in, and the mean is unsound if they are the majority.", "By our own rule, a cell is partly crystallised if its cations' strongest Bragg peak is over half a perfect crystal's. Glassy ones have 0.15 to 0.4 of it, and some lie between.", "The hybrid's gaps of these glasses can miss those of real films by about 2 eV either way. Silica's is 9.9 eV against a measured 8.9 (Afanas'ev and Stesmans, 2000).", "The quick quench leaves defects in some films, such as molecules of water, or silicon with under four anions."], "this_stack": {"electron_barrier_ev": 3.297, "hole_barrier_ev": 1.521, "r2scan_gap_at_one_k_point_ev": 1.219}, "mean_of_all_stacks": {"electron_barrier_ev": 2.784, "hole_barrier_ev": 2.032, "percent_with_a_gap": 100.0}, "partly_crystallised": false, "strongest_bragg_peak_of_the_cations": 0.302, "closest_pair_across_without_hydrogen": {"atoms": "Se–O", "angstrom": 2.92}, "hydrogens_on_no_anion": 0, "oxygens_with_two_or_more_hydrogens": 0, "silicons_with_under_four_anions": 0, "quench_ps": 14.7, "structure_from_learned_potential": {"lattice_angstrom": [[11.46, 0.0, 0.0], [-5.73, 9.924, 0.0], [0.0, 0.0, 25.837]], "sites_fractional": [["Mo", 0.1811, 0.6927, 0.0555], ["Se", 0.8473, 0.3603, 0.992], ["Se", 0.8482, 0.3602, 0.1202], ["Mo", 0.3483, 0.0273, 0.0556], ["Se", 0.0143, 0.6936, 0.9922], ["Se", 0.0155, 0.6932, 0.1202], ["Mo", 0.1799, 0.1928, 0.0545], ["Se", 0.8501, 0.8588, 0.9933], ["Se", 0.846, 0.8588, 0.1192], ["Mo", 0.3468, 0.5276, 0.0537], ["Se", 0.0124, 0.1922, 0.9909], ["Se", 0.0147, 0.1937, 0.1193], ["Mo", 0.5133, 0.8593, 0.0551], ["Se", 0.179, 0.5266, 0.9905], ["Se", 0.1816, 0.526, 0.119], ["Mo", 0.5152, 0.3592, 0.0546], ["Se", 0.1805, 0.025, 0.9912], ["Se", 0.1828, 0.03, 0.1197], ["Mo", 0.6794, 0.6911, 0.0556], ["Se", 0.3479, 0.3596, 0.9902], ["Se", 0.3479, 0.3621, 0.1163], ["Mo", 0.8476, 0.0273, 0.0557], ["Se", 0.5155, 0.6944, 0.9905], ["Se", 0.5117, 0.691, 0.1186], ["Mo", 0.68, 0.1952, 0.0561], ["Se", 0.3468, 0.8598, 0.9913], ["Se", 0.3483, 0.8602, 0.1195], ["Mo", 0.8476, 0.5264, 0.0563], ["Se", 0.5141, 0.192, 0.9909], ["Se", 0.5133, 0.1942, 0.1199], ["Mo", 0.0165, 0.8603, 0.0566], ["Se", 0.6829, 0.5268, 0.9916], ["Se", 0.679, 0.525, 0.1198], ["Mo", 0.0142, 0.36, 0.0553], ["Se", 0.6801, 0.0286, 0.9926], ["Se", 0.68, 0.0276, 0.1189], ["O", 0.5688, 0.0083, 0.5516], ["Mg", 0.6525, 0.9501, 0.8396], ["O", 0.5677, 0.4645, 0.5154], ["O", 0.2241, 0.4602, 0.7945], ["Mg", 0.812, 0.7342, 0.5739], ["O", 0.4519, 0.3447, 0.404], ["O", 0.8761, 0.5121, 0.6766], ["Mg", 0.1631, 0.3594, 0.5046], ["O", 0.9592, 0.0841, 0.649], ["Mg", 0.9258, 0.5741, 0.6024], ["O", 0.2757, 0.6868, 0.3928], ["Mg", 0.9004, 0.0977, 0.4827], ["O", 0.0291, 0.7273, 0.4407], ["Mg", 0.4107, 0.7378, 0.4487], ["O", 0.0705, 0.2727, 0.5736], ["Mg", 0.8376, 0.9879, 0.2592], ["O", 0.6655, 0.2172, 0.7611], ["Mg", 0.5341, 0.0185, 0.3969], ["Mg", 0.6336, 0.5177, 0.6567], ["O", 0.6562, 0.68, 0.409], ["Mg", 0.2818, 0.1441, 0.7988], ["O", 0.4978, 0.5714, 0.3008], ["O", 0.5072, 0.0012, 0.8459], ["Mg", 0.3223, 0.5123, 0.7142], ["Si", 0.7844, 0.4839, 0.2851], ["Mg", 0.2148, 0.6714, 0.6547], ["O", 0.3203, 0.4937, 0.5433], ["Mg", 0.4034, 0.6448, 0.8011], ["O", 0.8306, 0.2176, 0.4826], ["Si", 0.9905, 0.7854, 0.4909], ["O", 0.3014, 0.1127, 0.7243], ["Si", 0.6872, 0.4232, 0.5402], ["O", 0.9255, 0.4467, 0.7738], ["Si", 0.7, 0.1739, 0.2961], ["O", 0.0011, 0.8893, 0.2337], ["O", 0.5825, 0.2614, 0.5587], ["O", 0.9243, 0.578, 0.2478], ["O", 0.2623, 0.9747, 0.2611], ["Mg", 0.6488, 0.8917, 0.5533], ["O", 0.4938, 0.0919, 0.4566], ["Mg", 0.8485, 0.8735, 0.6733], ["O", 0.3209, 0.265, 0.2334], ["O", 0.736, 0.8624, 0.3188], ["Mg", 0.6333, 0.7281, 0.7442], ["Mg", 0.3969, 0.9196, 0.6147], ["Si", 0.1758, 0.1064, 0.4693], ["Mg", 0.1333, 0.6295, 0.4511], ["Mg", 0.9784, 0.6441, 0.373], ["O", 0.7064, 0.4885, 0.7953], ["O", 0.0854, 0.4767, 0.4985], ["O", 0.8463, 0.2232, 0.6119], ["Mg", 0.8859, 0.4029, 0.4682], ["O", 0.2228, 0.8422, 0.6562], ["O", 0.4307, 0.4927, 0.6517], ["Mg", 0.3092, 0.525, 0.3159], ["O", 0.1339, 0.7323, 0.3237], ["Mg", 0.1315, 0.1143, 0.6861], ["Mg", 0.7265, 0.7563, 0.8612], ["Mg", 0.8536, 0.49, 0.833], ["O", 0.4561, 0.7052, 0.7199], ["O", 0.6924, 0.125, 0.3559], ["O", 0.7841, 0.1274, 0.2628], ["Mg", 0.8411, 0.2505, 0.7923], ["O", 0.3612, 0.718, 0.2979], ["O", 0.6487, 0.4386, 0.2561], ["O", 0.563, 0.8609, 0.4054], ["O", 0.4854, 0.5089, 0.773], ["O", 0.3799, 0.9368, 0.3436], ["O", 0.7023, 0.3963, 0.4709], ["O", 0.296, 0.7567, 0.4956], ["O", 0.2253, 0.3095, 0.7176], ["O", 0.6703, 0.8529, 0.2206], ["O", 0.025, 0.6379, 0.856], ["Mg", 0.3877, 0.9509, 0.5098], ["Mg", 0.5077, 0.6957, 0.6449], ["O", 0.7276, 0.5372, 0.5893], ["Mg", 0.9254, 0.6959, 0.7024], ["O", 0.3047, 0.746, 0.8183], ["O", 0.8135, 0.592, 0.332], ["O", 0.9492, 0.8057, 0.6324], ["Si", 0.9296, 0.1443, 0.5977], ["O", 0.1733, 0.5562, 0.7114], ["O", 0.5433, 0.1189, 0.2761], ["O", 0.4667, 0.2859, 0.8227], ["Si", 0.3673, 0.9081, 0.8133], ["Mg", 0.6871, 0.672, 0.3356], ["Si", 0.3902, 0.0497, 0.299], ["O", 0.5917, 0.5387, 0.8684], ["Mg", 0.6869, 0.5637, 0.4557], ["O", 0.7651, 0.3002, 0.8616], ["O", 0.703, 0.9077, 0.6988], ["O", 0.1153, 0.3957, 0.3061], ["O", 0.0773, 0.952, 0.4885], ["Mg", 0.1293, 0.872, 0.5994], ["O", 0.088, 0.5483, 0.6039], ["O", 0.8488, 0.0247, 0.5548], ["O", 0.5963, 0.7682, 0.8147], ["O", 0.5367, 0.0452, 0.6612], ["Si", 0.2848, 0.7644, 0.3391], ["O", 0.2215, 0.1031, 0.4085], ["Mg", 0.7927, 0.021, 0.3665], ["Si", 0.3266, 0.2309, 0.3739], ["Mg", 0.5037, 0.1461, 0.7148], ["Si", 0.5541, 0.4493, 0.8107], ["O", 0.7206, 0.9013, 0.9007], ["Mg", 0.4916, 0.276, 0.4666], ["O", 0.9138, 0.845, 0.8415], ["O", 0.5729, 0.7554, 0.4897], ["O", 0.0941, 0.1872, 0.4706], ["Mg", 0.1224, 0.6086, 0.7798], ["Mg", 0.5158, 0.5922, 0.5411], ["Mg", 0.5814, 0.1966, 0.8289], ["O", 0.3843, 0.1755, 0.3266], ["Mg", 0.2689, 0.3711, 0.6044], ["Mg", 0.2275, 0.9111, 0.7241], ["O", 0.3803, 0.7385, 0.6104], ["O", 0.9741, 0.4874, 0.4016], ["O", 0.9792, 0.9823, 0.7321], ["Mg", 0.1661, 0.0786, 0.2411], ["Mg", 0.7387, 0.4041, 0.7319], ["Mg", 0.9745, 0.384, 0.5643], ["O", 0.8398, 0.4331, 0.5463], ["Mg", 0.5544, 0.7679, 0.2802], ["O", 0.1337, 0.1885, 0.8078], ["O", 0.2446, 0.2935, 0.3422], ["O", 0.4102, 0.9478, 0.7521], ["O", 0.0229, 0.7382, 0.5456], ["Si", 0.6608, 0.8115, 0.4352], ["O", 0.0439, 0.1261, 0.2765], ["O", 0.3079, 0.9857, 0.5681], ["Mg", 0.6517, 0.1646, 0.5021], ["O", 0.7925, 0.3469, 0.3028], ["O", 0.6432, 0.7379, 0.5899], ["Mg", 0.473, 0.3964, 0.2743], ["O", 0.3126, 0.1895, 0.5024], ["O", 0.2562, 0.9596, 0.8236], ["Mg", 0.8652, 0.0737, 0.7227], ["O", 0.9933, 0.2692, 0.7437], ["Mg", 0.5358, 0.9095, 0.7109], ["Mg", 0.6526, 0.1585, 0.6075], ["Mg", 0.3704, 0.1739, 0.5727], ["O", 0.274, 0.2101, 0.6261], ["Si", 0.0877, 0.2433, 0.3194], ["O", 0.0702, 0.7511, 0.7543], ["O", 0.8145, 0.0673, 0.8005], ["Mg", 0.3861, 0.3047, 0.6884], ["Mg", 0.2435, 0.6208, 0.5529], ["Mg", 0.9864, 0.4311, 0.7014], ["Mg", 0.9545, 0.0101, 0.8061], ["Mg", 0.0553, 0.8106, 0.8236], ["O", 0.8039, 0.9478, 0.4357], ["Mg", 0.9494, 0.3565, 0.3513], ["O", 0.5696, 0.3395, 0.6895], ["O", 0.7404, 0.6782, 0.7004], ["O", 0.9676, 0.1918, 0.3619], ["Si", 0.1416, 0.3085, 0.7703], ["O", 0.828, 0.7267, 0.495], ["Mg", 0.0861, 0.7889, 0.2601], ["H", 0.9469, 0.8505, 0.2032], ["H", 0.9239, 0.5322, 0.2162], ["H", 0.6422, 0.8857, 0.1918], ["H", 0.3235, 0.3003, 0.1992], ["H", 0.8044, 0.967, 0.9155], ["H", 0.5293, 0.4985, 0.8966], ["H", 0.7822, 0.2851, 0.8967], ["H", 0.0698, 0.6429, 0.8879]]}, "structure_after_r2scan": {"lattice_angstrom": [[11.46, 0.0, 0.0], [-5.73, 9.924, 0.0], [0.0, 0.0, 25.837]], "sites_fractional": [["Mo", 0.2097, 0.735, 0.0551], ["Se", 0.876, 0.4025, 0.9917], ["Se", 0.8764, 0.4019, 0.1199], ["Mo", 0.3767, 0.0689, 0.0554], ["Se", 0.0429, 0.7361, 0.9914], ["Se", 0.0445, 0.7351, 0.1203], ["Mo", 0.2084, 0.2342, 0.0547], ["Se", 0.8786, 0.9017, 0.9922], ["Se", 0.8739, 0.901, 0.1192], ["Mo", 0.3745, 0.5684, 0.0537], ["Se", 0.042, 0.2348, 0.9905], ["Se", 0.043, 0.2351, 0.1197], ["Mo", 0.5426, 0.9012, 0.0543], ["Se", 0.2073, 0.5684, 0.9899], ["Se", 0.21, 0.5683, 0.1193], ["Mo", 0.5439, 0.4017, 0.0547], ["Se", 0.209, 0.0672, 0.9909], ["Se", 0.21, 0.0693, 0.1198], ["Mo", 0.7079, 0.7341, 0.0548], ["Se", 0.376, 0.4007, 0.9901], ["Se", 0.3767, 0.4037, 0.1176], ["Mo", 0.8759, 0.0692, 0.0552], ["Se", 0.5421, 0.7345, 0.9897], ["Se", 0.5395, 0.7323, 0.1181], ["Mo", 0.7083, 0.2354, 0.0557], ["Se", 0.3756, 0.9019, 0.9904], ["Se", 0.3771, 0.9016, 0.1194], ["Mo", 0.8765, 0.5695, 0.0558], ["Se", 0.5428, 0.2345, 0.9905], ["Se", 0.5422, 0.2358, 0.1201], ["Mo", 0.0439, 0.9019, 0.0562], ["Se", 0.7114, 0.569, 0.9907], ["Se", 0.7085, 0.5685, 0.1198], ["Mo", 0.043, 0.4016, 0.0552], ["Se", 0.7093, 0.07, 0.9908], ["Se", 0.7082, 0.0682, 0.119], ["O", 0.5608, 0.9965, 0.5521], ["Mg", 0.6444, 0.9426, 0.8407], ["O", 0.5612, 0.4537, 0.5154], ["O", 0.2175, 0.4526, 0.7956], ["Mg", 0.8061, 0.7247, 0.5744], ["O", 0.4428, 0.3307, 0.4033], ["O", 0.87, 0.5026, 0.6774], ["Mg", 0.1567, 0.3468, 0.5046], ["O", 0.9525, 0.0736, 0.6493], ["Mg", 0.9182, 0.5619, 0.6023], ["O", 0.2746, 0.6666, 0.3885], ["Mg", 0.8918, 0.0849, 0.4821], ["O", 0.0242, 0.7161, 0.4409], ["Mg", 0.4061, 0.7229, 0.447], ["O", 0.0635, 0.2609, 0.5736], ["Mg", 0.8335, 0.9879, 0.2593], ["O", 0.6593, 0.2095, 0.7625], ["Mg", 0.5331, 0.0118, 0.3978], ["Mg", 0.6288, 0.509, 0.657], ["O", 0.6493, 0.6679, 0.4083], ["Mg", 0.2756, 0.1373, 0.7997], ["O", 0.4923, 0.5674, 0.2996], ["O", 0.4995, 0.9937, 0.8482], ["Mg", 0.3168, 0.5034, 0.715], ["Si", 0.7785, 0.4763, 0.284], ["Mg", 0.2095, 0.662, 0.6546], ["O", 0.3133, 0.4824, 0.5429], ["Mg", 0.3954, 0.6383, 0.8017], ["O", 0.8127, 0.1958, 0.4743], ["Si", 0.9852, 0.774, 0.4912], ["O", 0.2965, 0.1052, 0.7254], ["Si", 0.6802, 0.4113, 0.5401], ["O", 0.9197, 0.4398, 0.7754], ["Si", 0.6935, 0.166, 0.2944], ["O", 0.0059, 0.8803, 0.2323], ["O", 0.5729, 0.2494, 0.558], ["O", 0.9199, 0.569, 0.2469], ["O", 0.2592, 0.9621, 0.2602], ["Mg", 0.6415, 0.8808, 0.5539], ["O", 0.4855, 0.0808, 0.4566], ["Mg", 0.8428, 0.8649, 0.6744], ["O", 0.3182, 0.2574, 0.2317], ["O", 0.7324, 0.8562, 0.3169], ["Mg", 0.6263, 0.7194, 0.7448], ["Mg", 0.3913, 0.9103, 0.6145], ["Si", 0.1676, 0.0942, 0.4688], ["Mg", 0.1259, 0.6134, 0.4499], ["Mg", 0.9711, 0.6335, 0.3733], ["O", 0.7001, 0.4811, 0.7979], ["O", 0.0751, 0.4607, 0.4978], ["O", 0.8387, 0.2111, 0.6116], ["Mg", 0.8777, 0.3865, 0.4673], ["O", 0.2174, 0.833, 0.6567], ["O", 0.4241, 0.4828, 0.6519], ["Mg", 0.3047, 0.5254, 0.3176], ["O", 0.1292, 0.7224, 0.3243], ["Mg", 0.1245, 0.1046, 0.6866], ["Mg", 0.7176, 0.7476, 0.8617], ["Mg", 0.8482, 0.4823, 0.8348], ["O", 0.4493, 0.697, 0.72], ["O", 0.6862, 0.1128, 0.3532], ["O", 0.7788, 0.1256, 0.2586], ["Mg", 0.8352, 0.243, 0.7935], ["O", 0.3563, 0.7149, 0.2936], ["O", 0.6433, 0.4341, 0.2546], ["O", 0.5604, 0.8517, 0.4052], ["O", 0.4795, 0.5022, 0.774], ["O", 0.3759, 0.9261, 0.3442], ["O", 0.6972, 0.3871, 0.4707], ["O", 0.2898, 0.7425, 0.4926], ["O", 0.2189, 0.3006, 0.7186], ["O", 0.6651, 0.8594, 0.2183], ["O", 0.0156, 0.6333, 0.8587], ["Mg", 0.3792, 0.9369, 0.5089], ["Mg", 0.4993, 0.6851, 0.6447], ["O", 0.7224, 0.5265, 0.5889], ["Mg", 0.9204, 0.6871, 0.7026], ["O", 0.2967, 0.7383, 0.8206], ["O", 0.8088, 0.5851, 0.3305], ["O", 0.943, 0.7964, 0.633], ["Si", 0.9226, 0.1328, 0.5978], ["O", 0.1673, 0.5477, 0.7119], ["O", 0.5364, 0.1089, 0.2747], ["O", 0.46, 0.2792, 0.8245], ["Si", 0.3598, 0.9008, 0.8152], ["Mg", 0.6819, 0.6654, 0.3348], ["Si", 0.385, 0.0373, 0.2991], ["O", 0.5829, 0.5313, 0.87], ["Mg", 0.6824, 0.5542, 0.4562], ["O", 0.758, 0.2925, 0.8634], ["O", 0.6974, 0.8999, 0.7003], ["O", 0.1132, 0.3884, 0.3054], ["O", 0.0706, 0.9406, 0.489], ["Mg", 0.1225, 0.8612, 0.5997], ["O", 0.0829, 0.5401, 0.6036], ["O", 0.8417, 0.0144, 0.5545], ["O", 0.5888, 0.7613, 0.8157], ["O", 0.5294, 0.036, 0.6619], ["Si", 0.2814, 0.755, 0.3377], ["O", 0.2117, 0.0877, 0.408], ["Mg", 0.7867, 0.0104, 0.3674], ["Si", 0.3175, 0.2156, 0.3736], ["Mg", 0.498, 0.1382, 0.7157], ["Si", 0.5473, 0.4422, 0.812], ["O", 0.7131, 0.8946, 0.9037], ["Mg", 0.485, 0.2653, 0.4666], ["O", 0.907, 0.8406, 0.8448], ["O", 0.5682, 0.7441, 0.4895], ["O", 0.0859, 0.1754, 0.4694], ["Mg", 0.1166, 0.6027, 0.7799], ["Mg", 0.509, 0.5803, 0.5417], ["Mg", 0.5747, 0.1892, 0.8299], ["O", 0.375, 0.1603, 0.3263], ["Mg", 0.2626, 0.3607, 0.6047], ["Mg", 0.2223, 0.9029, 0.7244], ["O", 0.3737, 0.7285, 0.6093], ["O", 0.969, 0.4767, 0.4007], ["O", 0.9733, 0.9751, 0.7338], ["Mg", 0.1659, 0.0704, 0.2422], ["Mg", 0.7321, 0.3969, 0.7333], ["Mg", 0.9708, 0.3754, 0.566], ["O", 0.8303, 0.415, 0.5468], ["Mg", 0.5507, 0.764, 0.2786], ["O", 0.1281, 0.1824, 0.8095], ["O", 0.237, 0.2781, 0.3409], ["O", 0.4036, 0.9392, 0.7541], ["O", 0.0171, 0.7262, 0.5458], ["Si", 0.6568, 0.8001, 0.4353], ["O", 0.04, 0.1205, 0.2726], ["O", 0.2997, 0.9723, 0.5672], ["Mg", 0.643, 0.1517, 0.5024], ["O", 0.7842, 0.3388, 0.3021], ["O", 0.6361, 0.7268, 0.5903], ["Mg", 0.467, 0.3914, 0.2738], ["O", 0.3047, 0.1791, 0.5017], ["O", 0.2494, 0.9528, 0.8258], ["Mg", 0.8587, 0.0655, 0.7239], ["O", 0.9871, 0.2611, 0.7447], ["Mg", 0.5295, 0.9013, 0.7121], ["Mg", 0.6454, 0.149, 0.6079], ["Mg", 0.3607, 0.1604, 0.5722], ["O", 0.2677, 0.1998, 0.6263], ["Si", 0.0837, 0.2347, 0.3173], ["O", 0.0643, 0.7443, 0.7555], ["O", 0.809, 0.0603, 0.8032], ["Mg", 0.3798, 0.2949, 0.6888], ["Mg", 0.2377, 0.6109, 0.5522], ["Mg", 0.9804, 0.4225, 0.7031], ["Mg", 0.9497, 0.0047, 0.8075], ["Mg", 0.0479, 0.8048, 0.8246], ["O", 0.8019, 0.9337, 0.4348], ["Mg", 0.9445, 0.3461, 0.3506], ["O", 0.5638, 0.3318, 0.6908], ["O", 0.7346, 0.6692, 0.7015], ["O", 0.9606, 0.1798, 0.3584], ["Si", 0.1356, 0.3008, 0.7712], ["O", 0.8226, 0.7162, 0.495], ["Mg", 0.084, 0.7768, 0.2598], ["H", 0.9391, 0.842, 0.2056], ["H", 0.9238, 0.5204, 0.217], ["H", 0.642, 0.9173, 0.1993], ["H", 0.3084, 0.2963, 0.2001], ["H", 0.8056, 0.9617, 0.9101], ["H", 0.5098, 0.4967, 0.8946], ["H", 0.7751, 0.2725, 0.8977], ["H", 0.0711, 0.6384, 0.8873]]}, "definitions": "The barrier for holes is the channel's valence edge less the insulator's, and that for electrons is the insulator's conduction edge less the channel's. By our own rule, the glass's valence edge passes over one filled level for every 20 anions, which in oxides usually puts it 0.2 to 0.7 eV under the highest, and with nitrogen can put it further. Its conduction edge passes over up to as many empty levels that are spread over fewer than ten atoms.", "run_times": ["r²SCAN and HSE06 on the channel in our DFT code, 2 runs (3 to 12 atoms): 10 to 58 s each on 16 vCPUs (AMD EPYC).", "melt, quench and vibrations of the glass with PET-MAD, 6 runs (132 atoms): 2,830 to 3,625 s each on 4 vCPUs (AMD EPYC).", "r²SCAN relaxation of the glass in our DFT code, 6 runs (132 atoms): 139 to 285 s each on 16 vCPUs (AMD EPYC, Intel Xeon).", "levels of the glass in our DFT code, once with HSE06 and twice with dielectric-dependent PBE0, 6 runs (132 atoms): 309 to 537 s each on 16 vCPUs (AMD EPYC, Intel Xeon).", "melt and quench of the film with PET-MAD, 16 runs (166 atoms): 2,121 to 3,254 s each on 4 vCPUs (AMD EPYC).", "relaxation of the sheet on the film with PET-MAD and D3, 16 runs (202 atoms): 334 to 892 s each on 4 vCPUs (AMD EPYC, Intel Xeon).", "r²SCAN+rVV10 relaxation of the stack in our DFT code, 16 runs (202 atoms): 70 to 158 s each on 16 vCPUs (AMD EPYC, Intel Xeon)."]}